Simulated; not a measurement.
{"formula": "LaFe2AsN", "space_group": "Cmcm", "property": "vacancy", "of": {"defect": "La vacancy", "charge": 0}, "method": {"name": "r²SCAN supercell, relaxed in a fixed cell", "program": "dft", "known_error": "In 25 pure metals the vacancy's energy was 0.3 eV from the measured one on average and up to 1.1 eV off; no alloy or metallic compound was checked, and of magnetic compounds only two oxides, whose O vacancies were 0.3 and 0.9 eV too high."}, "notes": ["It is in an antiferromagnetic supercell of 80 atoms that repeats every 10.5 Å.", "In the compound the chemical potential of La is at most its element's, and wherever it is lower, the vacancy costs less by as much.", "The remaining notes are on the crystal's structure and ground state.", "r²SCAN can give a metal moments that are too large, or that the real one lacks, and can choose the wrong order."], "structure": {"cell": {"a": 3.733, "b": 11.124, "c": 7.448}, "sites": [["La", "4c", 0, 0.4615, 0.25], ["Fe", "8f", 0, 0.1702, 0.0452], ["As", "4c", 0, 0.7333, 0.25], ["N", "4a", 0, 0, 0]], "relaxed_in": "r²SCAN", "starting_structure": "a calculated one from the Materials Project"}, "values": {"formation_energy_with_its_atom_put_in_its_element_eV": 3.7, "the_same_with_no_atom_moved_eV": 4.52, "element_as": "double hcp La (space group P6_3/mmc)", "change_of_net_moment_muB": 0.0}, "ground_state": {"method": "r²SCAN", "program": "dft", "energy_above_hull_meV_per_atom": 3, "magnetic_order": "antiferromagnetic"}, "notes_on_the_results": {"notes": ["Relaxing moves the nearest atoms: 4 N by 0.15 Å outwards; 3 As by 0.08 Å inwards on average.", "A learned potential (PET-OMat) gave DFT its first guess, and found no other low minimum by pushing the atoms around this vacancy."]}, "run_times": {"this_property": ["The learned potential PET-OMat, relaxations of a supercell with a vacancy (79 atoms, 1 defect position): 87 s on 16 vCPUs (AMD EPYC).", "r²SCAN relaxation in a fixed cell, 2 runs (16 k-points, spin-polarised): 2.5 min (80 atoms, 4 steps) and 2.7 min (79 atoms, 5 steps) on 16 vCPUs (AMD EPYC).", "r²SCAN single point, 3 runs (spin-polarised): from 37 s (20 atoms, 512 k-points) to 11 min (79 atoms, 128 k-points) on 16 vCPUs (AMD EPYC), summing to 13 min.", "r²SCAN single point (20 atoms, 64 k-points, spin-polarised): 28 s on 4 vCPUs (AMD EPYC).", "Together these used 5.2 vCPU-hours.", "Its runs, timed or not, include those on the perfect crystal, but not any shared ones behind its element's energy."]}}